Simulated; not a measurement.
{"formula": "RbTlSe", "space_group": "P3m1", "property": "Bader charges", "method": {"name": "r²SCAN+rVV10, with Bader's analysis of the density", "program": "our DFT code", "known_error": "In our tests on over 100 crystals, our DFT code's and VASP's mean charges of an element differed by 0.01 e in the median, and by about 0.3 e at most, in perchlorates, where our DFT code's match a calculation with all the electrons."}, "notes": ["A Bader charge is not an oxidation state: in a salt it's usually smaller, and in an alloy it also counts how the atoms share the space.", "Our own script averages the atoms' charges, and gives any maximum of the density on a bond between two like atoms of a non-metal or metalloid to those atoms.", "The values leave out spin–orbit coupling.", "The remaining notes are on the crystal's structure and ground state.", "The gap in r²SCAN+rVV10 is typically 20 to 30% too narrow, by our tests.", "With spin–orbit coupling a gap in r²SCAN+rVV10 is usually too narrow, so it needn't be nearer the real one than the gap without."], "caution": "The crystal's structure or ground state is in some doubt; see the notes after the results.", "values": {"mean_charges_e": {"Rb": 0.76, "Tl": 0.28, "Se": -1.04}, "mean_basin_volumes_Å3": {"Rb": 30.2, "Tl": 38.3, "Se": 39.9}}, "structure": {"cell": {"a": 4.494, "c": 6.201}, "sites": [["Rb", "1a", 0, 0, 0], ["Tl", "1b", "1/3", "2/3", 0.4363], ["Se", "1c", "2/3", "1/3", 0.6678]], "relaxed_in": "r²SCAN+rVV10", "starting_structure": "a calculated one, made by putting other elements into a structure from the Materials Project or the Crystallography Open Database and relaxing it with the learned potential PET-OMat"}, "ground_state": {"method": "r²SCAN+rVV10", "program": "our DFT code", "energy_above_hull_meV_per_atom": 42, "magnetic_order": "none"}, "notes_on_the_results": {"notes": ["The remaining notes are on the crystal's structure and ground state.", "The crystal's strongest bonds, judged by their lengths, formed layers before its relaxation, and now form a three-dimensional network.", "The crystal lies 42 meV per atom above another structure of this formula, one built by analogy in space group Pnma."]}, "run_times": {"this_property": ["Our DFT code, r²SCAN+rVV10 single point with Bader charges (3 atoms, 450 k-points): 9 s on 4 vCPUs (AMD EPYC)."]}}